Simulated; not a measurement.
{"formula": "Cu2GaCrO4", "space_group": "P-3m1", "property": "phonon spectrum", "method": {"name": "harmonic phonons by finite displacements in r²SCAN+U", "program": "The DFT code for the forces and phonopy 4.13 for the interpolation, with our own scripts for the force constants and sums", "known_error": "In our tests of r²SCAN on magnetic insulators, mostly with a U, the highest optical frequency at Γ, without any longitudinal shift, was typically 1% from the measured one and at worst 35% (17 crystals), and the entropy, which lacks the spins' part, up to 22% too low (4)."}, "notes": ["The force constants are from frozen waves at 12 distinct wavevectors, on a superlattice that is at least 10 Å across.", "In its magnetic state the force constants repeat in a cell 2 times the primitive one, in which modes are counted.", "The LO–TO splitting is from Born charges and ε∞ found by perturbation theory with PBEsol+U, on the crystal as relaxed in PBEsol+U, with a U of 2.8 eV on Cr, so the longitudinal modes and the highest frequency are less sure than the rest.", "The modes are counted in a larger cell than the crystal's primitive one, and each wave holds several of the crystal's own. So Γ, the zone's boundary and a wave that doubles the cell are here the larger cell's, and no frequency counts as the crystal's value at one of those.", "The sums over the modes are given whether or not the crystal survives to each temperature, and leave out anharmonicity, thermal expansion and the spins' part.", "An instability between the calculated wavevectors could be missed, as could a weak one to a uniform strain.", "The Debye temperature is that of a Debye spectrum with the same mean frequency, and can lie far from the usual one, which rests on the sound waves.", "The dispersion's lines are in the reciprocal axes of the conventional cell, and run from Γ up to the wave that doubles the cell in which modes are counted, so each point also has the modes that are folded onto it. A point with * is interpolated, which is least sure for the lowest branches, and can make a real mode imaginary. At ζ = 0 the longitudinal modes have their shift for that direction. The moments make some equivalent directions unlike. Each line is only one of those, and its indices don't say which.", "Wavevectors q are in the reciprocal axes of the conventional cell.", "The remaining notes are on the crystal's structure and ground state.", "In our tests on oxides, the gap in r²SCAN with a U missed measured ones by 0.5 eV on average, and was about as often too wide as too narrow.", "r²SCAN+U can choose the wrong magnetic order, or give one to a crystal that really has none."], "caution": "The crystal's structure or ground state is in some doubt; see the notes after the results.", "structure": {"cell": {"a": 2.969, "c": 11.415}, "sites": [["Cu", "2d", "1/3", "2/3", 0.2505], ["Ga", "1a", 0, 0, 0], ["Cr", "1b", 0, 0, 0.5], ["O", "2d", "1/3", "2/3", 0.0883], ["O", "2d", "1/3", "2/3", 0.4112]], "relaxed_in": "r²SCAN+U (U = 1 eV on Cr)", "starting_structure": "a calculated one from the Open Quantum Materials Database"}, "values": {"has_imaginary_modes": false, "highest_frequency_cm-1": 762, "dispersion_in_the_larger_cell_cm-1": {"(ζ, 0, 0)": {"ζ = 0": [0, 0, 0, 56, 56, 79, 90, 104, 107, 108, 108, 139, 139, 155, 189, 208, 228, 244, 245, 254, 265, 361, 361, 367, 376, 379, 381, 409, 421, 455, 460, 466, 468, 483, 496, 499, 503, 513, 536, 584, 627, 646, 656, 661, 689, 712, 726, 758], "ζ = 1/4*": [83, 90, 91, 93, 95, 99, 100, 104, 108, 147, 148, 177, 199, 201, 219, 227, 243, 255, 268, 287, 295, 321, 324, 365, 379, 417, 432, 442, 443, 447, 468, 474, 476, 493, 495, 499, 518, 535, 561, 589, 619, 620, 651, 657, 667, 682, 689, 724], "ζ = 1/2": [80, 80, 90, 90, 104, 104, 107, 107, 155, 155, 189, 189, 206, 206, 228, 228, 236, 236, 266, 266, 361, 361, 362, 362, 414, 414, 455, 455, 459, 459, 480, 480, 493, 493, 502, 502, 515, 515, 536, 536, 627, 627, 653, 653, 663, 663, 688, 688]}, "(ζ, ζ, 0)": {"ζ = 0": [0, 0, 0, 56, 56, 79, 90, 104, 107, 108, 108, 139, 139, 155, 189, 208, 228, 244, 245, 254, 265, 361, 361, 367, 377, 379, 381, 408, 421, 455, 460, 466, 468, 483, 496, 502, 503, 513, 536, 583, 627, 646, 656, 661, 689, 712, 726, 758], "ζ = 1/3*": [83, 91, 94, 95, 95, 99, 100, 107, 108, 155, 172, 205, 205, 215, 219, 224, 241, 270, 301, 301, 308, 311, 353, 365, 388, 413, 428, 456, 457, 457, 460, 470, 481, 488, 504, 506, 532, 533, 550, 590, 613, 630, 632, 660, 667, 669, 675, 717], "ζ = 1/2": [80, 80, 90, 90, 104, 104, 107, 107, 155, 155, 189, 189, 206, 206, 228, 228, 236, 236, 266, 266, 361, 361, 362, 362, 414, 414, 455, 455, 459, 459, 480, 480, 493, 493, 502, 502, 515, 515, 536, 536, 627, 627, 653, 653, 663, 663, 688, 688]}, "(0, 0, ζ)": {"ζ = 0": [0, 0, 0, 56, 56, 79, 90, 104, 107, 108, 108, 139, 139, 155, 189, 208, 228, 244, 246, 254, 265, 361, 361, 370, 375, 378, 379, 381, 421, 455, 460, 466, 468, 483, 496, 498, 503, 503, 513, 536, 627, 656, 661, 689, 712, 719, 742, 758], "ζ = 1/4*": [17, 17, 49, 49, 68, 80, 88, 103, 108, 114, 114, 136, 136, 157, 189, 193, 207, 228, 244, 265, 297, 362, 362, 362, 375, 378, 380, 381, 419, 450, 465, 466, 468, 485, 495, 498, 499, 503, 514, 537, 628, 646, 670, 687, 709, 723, 746, 760], "ζ = 1/2": [33, 33, 35, 35, 83, 85, 103, 108, 124, 124, 127, 128, 128, 137, 158, 189, 207, 228, 244, 265, 324, 348, 362, 362, 374, 377, 380, 381, 418, 448, 466, 468, 468, 491, 492, 494, 498, 503, 516, 539, 632, 638, 678, 683, 708, 725, 750, 762]}}, "density_of_states": {"bin_width_cm-1": 40, "percent_of_modes": [0, 1, 16, 5, 5, 7, 5, 4, 4, 6, 4, 11, 8, 5, 2, 5, 6, 5, 1, 0]}, "mean_frequency_cm-1": 364, "mean_frequency_by_element_cm-1": {"Cu": 166, "Ga": 238, "Cr": 320, "O": 506}, "debye_temperature_of_the_mean_frequency_K": 698, "widest_gap_cm-1": 17, "branch_groups": [{"branches": 40, "range_cm-1": [0, 596], "kinetic_energy_percent": {"O": 42, "Cu": 29, "Ga": 15, "Cr": 15}}, {"branches": 8, "range_cm-1": [613, 762], "kinetic_energy_percent": {"O": 91}}], "zero_point_energy_meV_per_atom": 67.7, "vibrational_free_energy_meV_per_atom": {"50 K": 67, "100 K": 66, "200 K": 56, "298 K": 40, "600 K": -47, "1000 K": -216}, "vibrational_entropy_J_per_K_mol_atoms": {"50 K": 1.5, "100 K": 5.2, "200 K": 12.8, "298 K": 19.6, "600 K": 34.4, "1000 K": 46.6}, "isochoric_heat_capacity_J_per_K_mol_atoms": {"50 K": 3.3, "100 K": 7.7, "200 K": 14.7, "298 K": 18.8, "600 K": 23.0, "1000 K": 24.2}, "isochoric_specific_heat_at_298_K_J_per_g_K": 0.481, "mean_on_site_force_constant_N_per_m": {"Cu": 170, "Ga": 281, "Cr": 369, "O": 260}, "rms_displacement_along_one_axis_at_298_K_Å": {"Cu": 0.098, "Ga": 0.063, "Cr": 0.059, "O": 0.068}, "rms_displacement_along_one_axis_at_0_K_Å": {"Cu": 0.047, "Ga": 0.036, "Cr": 0.036, "O": 0.05}, "rms_displacement_by_axis_at_298_K_Å": {"Cu": {"c": 0.058, "perpendicular to c": 0.113}, "Ga": {"c": 0.071, "perpendicular to c": 0.058}, "Cr": {"c": 0.061, "perpendicular to c": 0.058}, "O": {"c": 0.063, "perpendicular to c": 0.071}}}, "ground_state": {"method": "r²SCAN+U", "program": "dft", "energy_above_hull_meV_per_atom": 0, "magnetic_order": "antiferromagnetic"}, "notes_on_the_results": {"notes": ["At Γ the optical modes are at 56 (×2), 79, 90, 104, 107, 108 (×2), 139, 139, 155, 189, 208, 228, 244, 245, 254, 265, 361, 361, 367, 375, 378, 379, 381, 421, 455, 460, 466, 468, 483, 496, 498, 503, 503, 513, 536, 627, 646, 656, 661, 689, 712, 726 and 758 cm⁻¹. That is without the field of a longitudinal wave, which raises no mode above the highest.", "On the zone's boundary, where a wave doubles the cell, the lowest mode at each point is 33 cm⁻¹ at q = (0, 0, 1/2), 80 cm⁻¹ at q = (1/2, 0, 0), 83 cm⁻¹ at q = (1/4, 1/4, 0), 83 cm⁻¹ at q = (1/2, 0, 1/2), 87 cm⁻¹ at q = (1/4, 1/4, 1/2), 88 cm⁻¹ at q = (0, 1/4, 1/2) and 89 cm⁻¹ at q = (1/4, 0, 0). The softest has 51% of its kinetic energy on Ga, 27% on Cu and 22% on O, and moves the atoms mostly perpendicular to c.", "The forces are those of its calculated antiferromagnetic order at 0 K.", "The remaining notes are on the crystal's structure and ground state.", "In its magnetic order, a distortion shifts atoms by up to 0.01 Å, which is averaged out in the structure that is given."]}, "run_times": {"this_property": ["r²SCAN+U single point, 162 runs (spin-polarised): from 28 s (32 atoms, 64 k-points) to 3.0 min (128 atoms, 16 k-points) on 16 vCPUs (AMD EPYC), summing to 4.6 h.", "PBEsol+U single point (32 atoms, 35 k-points, spin-polarised): 23 s on 4 vCPUs (AMD EPYC).", "PBEsol+U single point (32 atoms, 120 k-points, spin-polarised): 26 s on 16 vCPUs (AMD EPYC).", "PBEsol+U relaxation (32 atoms, 35 k-points, spin-polarised, 6 steps): 22 s on 16 vCPUs (AMD EPYC).", "PBEsol+U single point with band energies, 2 runs (32 atoms, 120 k-points, spin-polarised): 33 s (bands at 53 k-points) and 44 s (bands at 74 k-points) on 16 vCPUs (AMD EPYC).", "PBEsol+U DFPT permittivity and Born charges with their ground state (32 atoms, 64 k-points, further k-points of its own for the field's response, spin-polarised): 2.7 min on 16 vCPUs (AMD EPYC).", "phonopy, phonon spectrum and thermal properties from given force constants (16 atoms): 14 s on 4 vCPUs (Intel Xeon).", "phonopy, phonon density of states from given force constants (16 atoms): 5 s on 4 vCPUs (Intel Xeon).", "phonopy, phonon dispersion from given force constants (16 atoms): 2 s on 4 vCPUs (Intel Xeon).", "Together these used 75 vCPU-hours."]}}